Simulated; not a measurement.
{"formula": "Bi4V2O11", "space_group": "P2_1/c", "property": "band gap under pressure", "method": {"name": "r²SCAN, from cells of slightly less and more volume with the shape and atoms relaxed, at 0 K", "program": "dft", "known_error": "In our tests of r²SCAN on nine mostly stiff crystals without moments, the gap's dE/d ln V was on average 1.0 eV from the measured one and its dE/dP 7 meV per GPa, though a soft crystal's error per GPa can be many times that."}, "notes": ["The slopes leave out spin–orbit coupling, which can change them."], "caution": "Some of these results are doubtful; see the notes after them.", "values": {"gap_slope_with_pressure_meV_per_GPa": -33.9, "gap_slope_with_log_volume_eV": 1.62, "least_direct_gap_slope_with_log_volume_eV": null, "hydrostatic_bulk_modulus_GPa": 47.8}, "structure": {"cell": {"a": 8.013, "b": 11.342, "c": 5.7, "beta": 108.52}, "sites": [["Bi", "4e", 0.3385, 0.1267, 0.4811], ["Bi", "4e", 0.3391, 0.6256, 0.3879], ["V", "4e", 0.0184, 0.614, 0.7244], ["O", "2a", 0, 0, 0], ["O", "4e", 0.1136, 0.7256, 0.6288], ["O", "4e", 0.1632, 0.5551, 0.9837], ["O", "4e", 0.1885, 0.1523, 0.7741], ["O", "4e", 0.4946, 0.5059, 0.7468], ["O", "4e", 0.5076, 0.2465, 0.259]], "relaxed_in": "r²SCAN", "starting_structure": "a calculated one from the Alexandria database"}, "ground_state": {"method": "r²SCAN", "program": "dft", "energy_above_hull_meV_per_atom": 6, "band_gap_eV": 2.67, "band_gap_with_spin_orbit_eV": 2.61, "magnetic_order": "none"}, "notes_on_the_results": {"notes": ["With 2% less and more volume (steps of 0.02 in ln V), and the shape and atoms relaxed, the pressure changes by +1.07 and −0.85 GPa, which is a bulk modulus of 47.8 GPa. Each 1% of volume changes a by 0.30%, b by 0.35% and c by 0.29%, and the angles too.", "The r²SCAN gap changes by −35 meV when squeezed and by +30 meV when stretched, so dE/d ln V is 1.62 eV and dE/dP is −33.9 meV per GPa.", "The least direct gap changes by −20 meV when squeezed and by +1 meV when stretched. Those make no single slope. The squeezed side alone gives a dE/d ln V of 0.98 eV and the stretched side 0.04, and neither counts as a result.", "The remaining notes are on the crystal's structure and ground state.", "Such an estimate is often off by about 10 meV per atom. The estimate rests on a structure that a learned potential relaxed, and DFT didn't.", "Without spin–orbit coupling, a wide gap in r²SCAN of an oxide of Bi is typically within about 10% of the measured edge of absorption."]}, "run_times": {"this_property": ["r²SCAN relaxation in a fixed cell, 9 runs (34 atoms, 90 k-points): from 38 s (4 steps) to 2.7 min (7 steps) on 16 vCPUs, summing to 14 min.", "r²SCAN single point with band energies, 3 runs (34 atoms, 24 k-points): from 14 s (bands at 30 k-points) to 20 s (bands at 29 k-points) on 16 vCPUs, summing to 50 s.", "Together these used 4.1 vCPU-hours."]}}